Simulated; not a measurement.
{"formula": "AuCrS2", "space_group": "R-3m", "property": "lattice thermal conductivity", "of": {"temperature_K": 300}, "method": {"name": "the phonons' Boltzmann equation with three-phonon, four-phonon and isotope scattering but none by spins, and wave-like tunnelling between branches, on forces from r²SCAN", "program": "The DFT code, phono3py 4.13 and FourPhonon 1.3, with our own scripts for the force constants", "known_error": "In our test of r²SCAN near 300 K on 44 crystals that are bonded in three dimensions, it lay typically 13% above single crystals' measured values and 50% above polycrystals', and one in ten was off by a factor of 2. None of those was a metal or a magnet, or held hydrogen."}, "notes": ["The crystal is taken as perfectly ordered, and any mixing of its elements on one kind of site, as in a solid solution, would usually lower the conductivity, and greatly if their masses differ widely.", "The conductivity is a mean over directions, for the perfect lattice as it is at 0 K, whether or not that survives to this temperature.", "The force constants were fitted to the forces in 78 randomly displaced supercells, with Born charges found by perturbation theory with PBEsol+U, on the crystal as relaxed in that, with a U of 2.8 eV on Cr.", "The forces are those of the antiferromagnetic state that was calculated, at 0 K. Heat that the spins carry is left out, and so is their scattering of phonons. That scattering would lower the lattice's part, above all where the spins are disordered. In our test at 300 K, MnF₂, MnO and MnTe, and NiO and Fe₂O₃ with a U, came out at 0.7 to 1.4 times their measured conductivities, but Cr₂O₃ at 3.4 times.", "The strongest bonds set the cubic forces' share, which says little of a loosely held atom.", "The carriers' medians are weighted by the heat that each mode carries, and that of the free path needn't be the product of the other two. These medians follow whichever modes still carry the heat, so more scattering can raise them.", "Branches are counted from the lowest at each wavevector.", "The phonons' mesh has 3,969 wavevectors, and a listed mode's share of the heat is that of all its equivalent wavevectors together. The modes nearest Γ also stand for the longer waves that the mesh misses, so their shares, and those of the lowest frequencies, depend on the mesh. The four-phonon rates are sampled at random, so the lifetime and share of a mode that is scattered mostly that way can be far off.", "The grains' walls are taken to scatter every phonon. The values by axis within one grain have the bulk crystal's tunnelling.", "The heat capacity and the diffusivity too are the vibrations' alone.", "Wavevectors q are in the reciprocal axes of the conventional cell.", "The values leave out spin–orbit coupling.", "The remaining notes are on the crystal's structure and ground state.", "With spin–orbit coupling a gap in r²SCAN is usually too narrow, so it needn't be nearer the real one than the gap without.", "r²SCAN can choose the wrong magnetic order, or give one to a crystal that really has none."], "caution": "Some of these results are doubtful; see the notes after them.", "values": {"conductivity_W_per_m_K": 25, "conductivity_by_axis_W_per_m_K": {"a": 22, "b": 22, "c": 32}, "isotopically_pure_conductivity_W_per_m_K": 25, "conductivity_in_100_nm_grains_W_per_m_K": 11, "conductivity_by_axis_within_one_100_nm_grain_W_per_m_K": {"a": 12, "b": 12, "c": 10}, "frequency_below_which_heat_is_carried_in_100_nm_grains_cm-1": {"50%": 103, "90%": 222}, "percent_of_heat_by_the_lowest_three_branches_in_100_nm_grains": 42, "lattice_thermal_diffusivity_mm2_per_s": 13, "isochoric_heat_capacity_MJ_per_m3_K": 1.9, "heat_carriers": {"median_free_path_nm": 93, "median_speed_km_per_s": 2.9, "median_lifetime_ps": 32, "percent_of_heat_capacity_that_carries_half_the_heat": 1.6}, "frequency_below_which_heat_is_carried_cm-1": {"50%": 60, "90%": 175}, "percent_of_heat_by_frequency_cm-1": {"0 to 25": 18, "25 to 50": 28, "50 to 75": 11, "75 to 100": 13, "100 to 125": 8, "125 to 150": 6, "150 to 175": 6, "175 to 200": 3, "200 to 225": 2, "over 225": 4}, "percent_of_heat_by_branch": {"1": 14, "2": 13, "3": 39, "4": 15, "5": 13, "6": 4, "7 to 12": 3}, "modes_that_carry_the_most_heat": [{"branch": 3, "at": "q = (1/21, 0, 1/3)", "equivalent_wavevectors": 6, "frequency_cm-1": 38, "speed_km_per_s": 6.1, "lifetime_ps": 240, "percent_of_heat": 4.5}, {"branch": 3, "at": "q = (0, 1/21, 1/3)", "equivalent_wavevectors": 6, "frequency_cm-1": 38, "speed_km_per_s": 6.1, "lifetime_ps": 200, "percent_of_heat": 3.8}, {"branch": 3, "at": "q = (0, 0, 1/3)", "equivalent_wavevectors": 2, "frequency_cm-1": 35, "speed_km_per_s": 6.6, "lifetime_ps": 310, "percent_of_heat": 2.9}, {"branch": 1, "at": "q = (1/21, 0, 0)", "equivalent_wavevectors": 6, "frequency_cm-1": 8, "speed_km_per_s": 1.6, "lifetime_ps": 1700, "percent_of_heat": 2.6}, {"branch": 3, "at": "q = (1/21, 1/21, 1/3)", "equivalent_wavevectors": 12, "frequency_cm-1": 42, "speed_km_per_s": 4.9, "lifetime_ps": 110, "percent_of_heat": 2.2}, {"branch": 3, "at": "q = (1/21, 0, 0)", "equivalent_wavevectors": 6, "frequency_cm-1": 20, "speed_km_per_s": 3.5, "lifetime_ps": 300, "percent_of_heat": 2.1}, {"branch": 2, "at": "q = (1/21, 0, 0)", "equivalent_wavevectors": 6, "frequency_cm-1": 12, "speed_km_per_s": 2.2, "lifetime_ps": 740, "percent_of_heat": 2.1}, {"branch": 1, "at": "q = (0, 1/21, 1/3)", "equivalent_wavevectors": 6, "frequency_cm-1": 16, "speed_km_per_s": 2.2, "lifetime_ps": 550, "percent_of_heat": 1.3}], "heat_capacity_weighted_anharmonic_linewidth_percent_of_frequency": 0.88, "cubic_forces_at_classical_thermal_displacements_percent_of_harmonic": 17, "four_phonon_percent_of_heat_carrying_phonons_scattering": 20, "tunnelling_percent_of_conductivity": 0}, "structure": {"cell": {"a": 3.539, "c": 21.336}, "sites": [["Au", "3a", 0, 0, 0], ["Cr", "3b", 0, 0, 0.5], ["S", "6c", 0, 0, 0.1077]], "relaxed_in": "r²SCAN", "starting_structure": "a measured one from the Crystallography Open Database"}, "ground_state": {"method": "r²SCAN", "program": "dft", "energy_above_hull_meV_per_atom": 0, "magnetic_order": "antiferromagnetic"}, "notes_on_the_results": {"notes": ["The conductivity would be 45% higher without four-phonon scattering, and unchanged in the relaxation-time approximation. The rise without four-phonon scattering is more than those collisions' share suggests, partly since it rests on modes with little other scattering, which are sampled coarsely.", "Our own correction for the longest sound waves, which phono3py's mesh samples poorly, gives 10% of the conductivity.", "By the fitted force constants, the lowest optical mode at Γ is 87 cm⁻¹, moving the atoms mostly perpendicular to c, with 37% of its kinetic energy on Au, 35% on Cr and 29% on S; and the lowest mode of the waves that double the cell, at q = (0, 1/2, 1), is 28 cm⁻¹, moving the atoms mostly perpendicular to c, with 98% of its kinetic energy on Au. Under 40 cm⁻¹ the fit can be off by tens of cm⁻¹, and can hide a weak instability.", "A separate calculation of its harmonic spectrum, by frozen waves, found no imaginary mode at its own wavevectors.", "The remaining notes are on the crystal's structure and ground state.", "Without a U, the gap in r²SCAN of a compound with moments on an open d shell can be several times too narrow."]}, "run_times": {"this_property": ["Drawing of randomly displaced supercells: 1 s on 4 vCPUs (AMD EPYC).", "r²SCAN single point, 82 runs (spin-polarised): from 12 s (24 atoms, 18 k-points) to 46 s (32 atoms, 18 k-points) on 16 vCPUs (AMD EPYC), summing to 29 min.", "PBEsol+U single point, 3 runs (8 atoms, spin-polarised): from 6 s (100 k-points) to 10 s (392 k-points) on 4 vCPUs (AMD EPYC), summing to 25 s.", "PBEsol+U relaxation (8 atoms, 128 k-points, spin-polarised, 5 steps): 13 s on 4 vCPUs (AMD EPYC).", "PBEsol+U single point with band energies, 3 runs (8 atoms, 242 k-points, spin-polarised): from 11 s (bands at 11 k-points) to 16 s (bands at 89 k-points) on 4 vCPUs (AMD EPYC), summing to 40 s.", "PBEsol+U DFPT permittivity and Born charges with their ground state (8 atoms, 121 k-points, 864-point k-mesh for the field's response in a reduced basis, 1,568-point k-mesh for the sum of the electric susceptibility, spin-polarised): 5.2 min on 32 vCPUs (AMD EPYC).", "phono3py and FourPhonon, phonon Boltzmann transport with three-phonon scattering and randomly sampled four-phonon processes, after a fit of force constants to given forces (4 atoms, 3,969 three-phonon q-points): 5.6 min on 16 vCPUs (AMD EPYC).", "Together these used 12 vCPU-hours."]}}